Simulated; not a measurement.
{"formula": "CaYRh4", "space_group": "F-43m", "property": "relaxed structure and formation energy", "method": {"name": "r²SCAN", "program": "dft", "known_error": "On alloys and other crystals with few anions or none in our tests, it missed measured formation enthalpies by 0.05 eV per atom and volumes by 1.5% on average. Its competing phases and elements may have used one too. Put on one zero, their energies agreed within 0.13 meV per atom in nine of ten, but about one magnetic run in fifty ended in another state."}, "notes": ["A learned potential took the relaxation's first steps, and DFT finished it. No distortion of lower symmetry was looked for, except any that an order of spins or orbitals brings, so the crystal may be unstable against one.", "The hull is built from a list of measured and predicted phases of these elements, in the same method. Most of those were relaxed by a learned potential and then loosely by DFT, which in a few left the potential's cell as it was.", "In our tests the cohesive energies of 22 transition metals missed by 0.4 eV per atom on average, and a compound carries its elements' errors in proportion.", "The states at the Fermi level are averaged over about 0.1 eV.", "Our list of phases has no other structure of this formula, so none was compared."], "values": {"formation_energy_eV_per_atom": -0.627, "energy_above_hull_meV_per_atom": 0, "cohesive_energy_eV_per_atom": 5.29, "band_gap_eV": 0.0, "states_at_fermi_level_per_eV_per_atom": 0.66, "unenhanced_sommerfeld_coefficient_mJ_per_K2_per_mol_of_atoms": 1.56, "density_g_per_cm3": 8.52, "volume_Å3_per_atom": 17.55, "magnetic_order": "none", "dimensions_of_bonding": 3, "is_polar": false, "nearest_neighbours_Å": {"Rh–Rh": 2.65, "Ca–Rh": 3.11, "Y–Rh": 3.11}, "neighbours": {"Ca": "12 Rh at 3.11 Å and 4 Y at 3.25 Å", "Y": "12 Rh at 3.11 Å and 4 Ca at 3.25 Å", "Rh": "6 Rh at 2.65 Å, 3 Ca at 3.11 Å and 3 Y at 3.11 Å [icosahedron]"}, "lowest_mixture_of_other_formulas": [{"formula": "Ca3YRh8", "space_group": "R3m", "share_of_atoms": 0.5, "formation_energy_eV_per_atom": -0.537, "structure_is_from": "Alexandria"}, {"formula": "CaY3Rh8", "space_group": "R3m", "share_of_atoms": 0.5, "formation_energy_eV_per_atom": -0.705, "structure_is_from": "Alexandria"}], "energy_above_that_mixture_meV_per_atom": -6}, "structure": {"cell": {"a": 7.496}, "sites": [["Ca", "4a", 0, 0, 0], ["Y", "4c", 0.25, 0.25, 0.25], ["Rh", "16e", 0.625, 0.625, 0.625]], "relaxed_in": "r²SCAN", "before_relaxation": {"source": "a calculated one, made by putting other elements into a structure from the Materials Project or the Crystallography Open Database and relaxing it with the learned potential PET-OMat", "space_group": "F-43m", "cell": {"a": 7.553}, "sites": [["Ca", "4a", 0, 0, 0], ["Y", "4c", 0.25, 0.25, 0.25], ["Rh", "16e", 0.6251, 0.6251, 0.6251]]}}, "notes_on_the_results": {"notes": ["The formation energy is relative to fcc Ca, hcp Y (ferromagnetic in r²SCAN, unlike the real metal; the moments lower it by about 40 meV per atom) and fcc Rh.", "The relaxed crystal is itself among the listed phases, one from Alexandria.", "No lower state came from starting with parallel or opposed spins."]}, "run_times": {"relaxation_and_ground_state": ["The learned potential PET-MAD, first guess at the structure, which DFT may not use (6 atoms): 9 s on 4 vCPUs (Intel Xeon).", "r²SCAN single point, 17 runs: from 7 s (6 atoms, 5×5×5 k-mesh, spin-polarised) to 40 s (12 atoms, 216 k-points, spin-polarised, light settings) on 4 vCPUs (AMD EPYC), summing to 4.9 min.", "r²SCAN single point, 2 runs (12 atoms, 216 k-points, spin-polarised, light settings): 12 to 27 s each on 16 vCPUs (AMD EPYC).", "r²SCAN relaxation (6 atoms, 7×7×7 k-mesh, 5 steps): 9 s on 4 vCPUs (AMD EPYC).", "r²SCAN single point with band energies (6 atoms, 432 k-points, bands at 83 k-points): 15 s on 4 vCPUs (AMD EPYC).", "Together these used 32 vCPU-minutes."]}}